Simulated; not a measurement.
{"material": "amorphous Ge₅₀Se₃₈Te₁₂", "nominal_atomic_percent": {"Ge": 50.0, "Se": 38.0, "Te": 12.0}, "how_its_cells_were_made": "A learned potential (a NEP) cooled 6 melts of about 100 atoms (starting temperature 1200 K) at 0.7 K/ps, under 0.3 GPa, and another, PET-MAD, annealed them. VASP, in r²SCAN+rVV10 without spin, then relaxed each glass's atoms and volume at 0 K. The melts were cooled under a load, which was chosen to bring six trial glasses near their measured densities. So fast a quench leaves more disorder than a real glass has, and the composition may really crystallise or unmix.", "cell": "Number 4 of 6. One cell's values scatter about the glass's.", "atoms_in_the_cell": {"Ge": 50, "Se": 38, "Te": 12}, "structure": {"method": "A learned potential's quench, last relaxed in r²SCAN+rVV10 by our DFT code.", "cubic_cell_side_angstrom": 13.924, "positions_angstrom": {"Ge": [[1.77, 7.24, 5.26], [7.8, 4.5, 2.79], [1.53, 11.17, 9.6], [10.72, 11.64, 4.04], [3.16, 2.62, 10.13], [8.29, 9.62, 7.72], [2.35, 12.61, 5.57], [8.5, 1.9, 3.83], [13.52, 5.92, 2.05], [6.15, 0.58, 10.46], [1.5, 6.34, 0.51], [7.92, 6.73, 13.81], [6.26, 2.43, 13.58], [9.31, 8.01, 2.93], [4.37, 9.76, 13.86], [13.42, 10.52, 10.87], [5.85, 13.71, 5.04], [11.93, 1.19, 8.59], [3.37, 0.11, 2.11], [11.07, 1.69, 4.98], [2.75, 4.3, 3.11], [9.85, 6.97, 9.22], [6.3, 8.66, 8.91], [6.66, 12.7, 1.55], [10.43, 1.03, 1.46], [9.41, 3.61, 7.27], [13.73, 7.34, 8.89], [5.27, 8.5, 6.65], [1.28, 8.64, 13.67], [1.76, 0.88, 8.79], [11.42, 4.47, 2.16], [6.3, 12.13, 7.47], [12.25, 9.99, 6.91], [13.56, 0.44, 12.19], [13.67, 13.04, 2.82], [1.03, 9.0, 3.5], [3.88, 5.76, 7.98], [6.75, 9.0, 13.63], [11.23, 3.53, 11.63], [6.75, 12.49, 12.06], [2.71, 4.57, 13.28], [11.72, 4.73, 6.64], [6.98, 4.87, 10.76], [9.49, 11.06, 13.84], [5.51, 3.43, 4.61], [2.31, 10.0, 1.52], [3.48, 2.27, 5.8], [11.35, 7.12, 12.3], [3.06, 9.22, 9.11], [11.8, 12.58, 8.49]], "Se": [[12.99, 9.23, 12.9], [0.46, 5.07, 4.1], [9.95, 8.17, 6.89], [8.67, 11.87, 8.31], [7.71, 2.13, 11.56], [3.82, 0.34, 7.29], [8.14, 5.39, 8.31], [5.92, 7.29, 10.73], [0.22, 11.89, 7.73], [12.73, 5.22, 12.83], [7.66, 10.34, 1.62], [7.09, 6.92, 2.25], [1.88, 4.42, 11.07], [2.25, 13.15, 10.64], [5.86, 1.51, 3.08], [0.12, 11.08, 4.33], [12.91, 8.23, 2.39], [3.05, 8.77, 12.07], [12.05, 12.49, 11.11], [10.11, 7.91, 0.51], [6.87, 10.12, 5.78], [5.15, 10.72, 9.45], [13.22, 2.25, 10.37], [3.18, 6.61, 2.2], [11.41, 12.48, 1.72], [11.41, 1.42, 13.11], [7.5, 2.44, 6.08], [12.34, 2.28, 2.83], [12.01, 9.23, 9.39], [11.89, 13.37, 5.38], [12.83, 2.45, 6.68], [9.63, 1.74, 8.79], [8.37, 13.4, 13.71], [13.42, 7.74, 6.45], [2.03, 3.0, 1.03], [11.9, 5.49, 9.07], [7.81, 10.3, 11.81], [4.72, 12.1, 13.37]], "Te": [[1.69, 1.1, 4.12], [1.42, 12.36, 0.76], [8.36, 13.09, 3.9], [5.25, 6.18, 5.58], [5.32, 3.64, 8.94], [4.28, 11.89, 3.65], [5.32, 5.02, 13.28], [2.99, 9.78, 6.43], [2.01, 4.03, 7.13], [9.96, 5.51, 4.13], [9.38, 4.0, 0.57], [4.14, 1.32, 12.26]]}}, "density": {"method": "The volume that VASP's r²SCAN+rVV10 gave after the learned potential's quench.", "known_error": "It was about 4% under the measured density in 32 chalcogenide glasses and films.", "g_per_cm3": 5.02}, "thermal_conductivity": {"method": "Calculated by the harmonic theory of Allen and Feldman, in r²SCAN+rVV10 without spin, by our plane-wave PAW DFT code. That relaxed the cell's atoms again at its volume, to 0.003 eV/Å, and found its force constants by perturbation theory, at 300 eV and Γ. They were interpolated to 4×4×4 wavevectors, with the long-ranged forces of the Born charges. A mode's diffusivity sums its couplings to the others by the heat flux, and we gave that sum's delta function a Gaussian's standard deviation of 0.39 meV, which is four spacings of the lower half of the modes. The modes have Bose–Einstein statistics, and the structure is frozen at every temperature. Anharmonicity, the long free paths of sound waves, any electrons' heat and a film's interfaces are left out.", "known_error": "It usually reads low, and it failed its check on changes. For about 35 chalcogenide glasses and films at room temperature, it gave a median of about 0.75 of the measured value, and 0.6 to 1.15 for eight in ten. Most bulk selenides read about 0.7, as did Ge₂Sb₂Te₅, the best-measured film, while one laboratory's films and two Te-rich glasses mostly read high. It followed the changes among bulk Ge–Ga–Se glasses, but among like tellurides it did worse than assuming none. Other temperatures are unchecked, and many such glasses soften or crystallise below 600 K.", "at_300_k_w_per_m_k": 0.201, "along_x_y_and_z_at_300_k_w_per_m_k": [0.2, 0.228, 0.176], "by_temperature_w_per_m_k": {"100 K": 0.179, "150 K": 0.192, "200 K": 0.197, "250 K": 0.2, "300 K": 0.201, "400 K": 0.203, "500 K": 0.203, "600 K": 0.204}}, "dielectric_response": {"method": "Perturbation theory in r²SCAN+rVV10 by our DFT code, on one shifted k-point, with the ions' part from the harmonic modes at Γ. One soft mode can dominate that part in a cell.", "known_error": "These weren't checked against measurements, and defect levels in a quenched cell's gap can inflate them. In 99 chalcogenide cells the electronic constant was a median 6% above that of a method in VASP, and the static one 9%. In this cell, the program warned that the k-points may be too few for this response.", "electronic_dielectric_constant": 14.4, "static_dielectric_constant": 30.4, "mean_born_charges_e": {"Ge": 2.26, "Se": -2.36, "Te": -1.95}}, "run_times": ["r²SCAN+rVV10 relaxation, perturbation theory with a field and Allen–Feldman sums in our DFT code (100 atoms): 1,014 s on 16 vCPUs (AMD EPYC)."]}